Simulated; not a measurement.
{"material": "amorphous Al₅₇Zn₃₇Si₆ oxide", "family": "silicate glasses and oxynitrides", "design": {"base": "Al", "second": "Si", "second_percent": 6, "third": "Zn", "third_percent": 37, "fourth": null, "fourth_percent": 0, "nitrogen": 0}, "nominal_atomic_percent": {"Al": 24.31, "O": 57.36, "Si": 2.56, "Zn": 15.78}, "method": "One cell of this glass, which learned potentials quenched from the melt and DFT then relaxed. One cell's values scatter about the glass's. Springs kept the hot anions from pairing. So fast a quench leaves more disorder than a real glass has, and the composition may really crystallise or unmix. VASP then calculated the cells in r²SCAN+rVV10 at one k-point, without spin. A cell counts as relaxed if no force is over 0.15 eV/Å. A learned potential proposes how the ions follow a strain or a field, and directions in which it slides are pinned. That can leave one cell's modulus a fifth too high. The moduli are Voigt's averages, an upper bound. Neighbours are counted within 1.32 times the cation's usual distance to its three nearest anions, and their means are over the cations. The mean bond length averages each kind of bond's median. The formation energy is from the elements' crystals and molecules, whose runs had their own cutoff and k-meshes, with no correction. The electrons' responses are plain r²SCAN's. The spectrum is of independent electrons on a finer mesh, with the empty bands raised by HSE06's shift. Tauc's line is fitted where α is 30,000 to 200,000 per cm, and no gap is given where it ends well below the cells' lowest transitions. The index is at 633 nm, from ε∞ in a finite field, with that spectrum's dispersion.", "check_against_measurements": {"summary": "Against measurements on dense films and bulk glasses of oxides and oxynitrides, this method's mean error, and its root-mean-square error in a change, were: density 1% low and 5% (45 cases); Young's modulus 18% low and 21% (29 cases); index 1% high and 3% (34 cases); dielectric constant κ 3% low and 37% (76 cases); Tauc gap 13% low and 23% (31 cases, and 1 with no value). Over amorphous materials of all sorts, they were 1% high and 2% for 50 bond lengths, and 1% high and 13% for 53 coordination numbers. No formation energy or thermal conductivity was compared.", "properties": {"density": {"bar": "met", "least_change_taken_as_resolved": "12%"}, "Young's modulus": {"bar": "missed, with an error in a change of 21% (23% among films), against a bar of 11% and 64% for predicting no change", "least_change_taken_as_resolved": "26%"}, "refractive index": {"bar": "missed, with an error in a change of 4.1% among films, against a bar of 3.5% and 19% for predicting no change", "least_change_taken_as_resolved": "7%"}, "dielectric constant κ": {"bar": "missed, with an error in a change of 37% (45% among films), against a bar of 15% and 90% for predicting no change", "least_change_taken_as_resolved": "45%"}, "Tauc gap": {"bar": "missed, with an error in a change of 23%, against a bar of 9% and 39% for predicting no change", "least_change_taken_as_resolved": "26%"}, "mean bond length": {"bar": "missed, with an error in a change of 2.7% among films, against a bar of 2% and 22% for predicting no change", "least_change_taken_as_resolved": "4%"}, "mean coordination number": {"bar": "missed, with an error in a change of 13% (15% among films), against a bar of 10% and 69% for predicting no change", "least_change_taken_as_resolved": "17%"}}}, "atoms_in_the_cell": {"Al": 24, "O": 56, "Si": 2, "Zn": 16}, "density_g_per_cm3": 3.86, "youngs_modulus_gpa": 126.843, "mean_coordination": 4.31, "mean_bond_length_angstrom": 1.862, "formation_energy_ev_per_atom": -2.653, "bulk_modulus_gpa": 101.65, "shear_modulus_gpa": 49.087, "failures": [], "structure_from_the_learned_potential": {"cubic_cell_side_angstrom": 10.457, "positions_angstrom": {"Al": [[8.9, 2.894, 2.619], [9.951, 0.158, 9.258], [6.478, 2.863, 9.369], [4.034, 9.676, 6.874], [8.194, 9.496, 6.864], [1.256, 8.943, 0.547], [0.276, 5.747, 6.863], [4.415, 6.606, 8.649], [2.574, 6.312, 1.832], [9.402, 0.474, 4.602], [4.274, 8.324, 3.812], [6.791, 10.092, 9.052], [1.005, 8.767, 7.554], [0.243, 4.425, 1.264], [4.068, 9.458, 9.596], [5.066, 5.015, 0.641], [5.92, 4.585, 6.633], [9.406, 10.139, 1.888], [7.789, 5.64, 1.998], [9.22, 6.884, 10.213], [8.098, 5.271, 4.925], [6.743, 0.776, 1.207], [9.534, 7.919, 5.137], [2.855, 4.4, 7.017]], "O": [[0.64, 0.702, 4.93], [8.494, 9.751, 8.684], [4.516, 0.918, 5.956], [8.645, 6.449, 8.579], [0.833, 9.382, 9.259], [0.018, 1.345, 8.118], [10.094, 4.424, 7.856], [6.776, 1.193, 9.87], [7.75, 4.625, 6.73], [7.747, 8.188, 5.675], [9.993, 8.2, 0.816], [6.377, 9.826, 7.361], [9.955, 8.973, 6.573], [1.65, 5.095, 5.957], [0.812, 9.901, 2.058], [4.091, 0.289, 8.447], [9.145, 1.137, 3.036], [0.717, 7.8, 4.27], [0.223, 3.109, 2.5], [6.269, 5.581, 5.032], [1.023, 5.714, 2.453], [2.226, 9.722, 6.704], [5.136, 0.546, 1.814], [5.73, 9.231, 10.11], [7.809, 3.964, 9.29], [4.29, 4.062, 6.094], [7.673, 9.789, 1.607], [3.394, 6.758, 3.414], [8.398, 6.534, 3.423], [7.34, 2.309, 1.771], [5.068, 6.528, 10.269], [5.949, 2.803, 7.622], [9.57, 6.149, 5.621], [3.45, 4.937, 1.314], [9.176, 9.246, 3.823], [9.813, 0.711, 0.43], [8.034, 3.743, 3.994], [8.915, 4.429, 1.553], [3.052, 9.809, 0.543], [2.214, 7.423, 0.549], [2.313, 2.772, 7.494], [5.604, 6.097, 7.509], [5.077, 3.462, 10.272], [7.772, 6.822, 0.731], [0.988, 7.042, 7.785], [8.196, 0.584, 5.877], [4.481, 3.425, 3.44], [0.059, 5.69, 10.415], [3.111, 5.391, 8.468], [3.854, 8.249, 8.317], [5.695, 8.05, 2.847], [1.292, 3.335, 0.133], [6.112, 5.116, 2.067], [3.312, 9.696, 3.216], [2.756, 1.569, 1.885], [4.553, 8.504, 5.535]], "Si": [[8.518, 4.876, 8.184], [3.592, 0.194, 1.882]], "Zn": [[4.083, 2.034, 7.76], [4.837, 5.342, 3.712], [7.398, 8.583, 3.411], [1.637, 6.085, 4.361], [6.064, 7.38, 6.109], [4.162, 2.36, 4.861], [3.161, 3.098, 0.792], [1.638, 6.201, 9.475], [6.273, 3.211, 2.983], [6.171, 7.879, 0.914], [6.442, 1.176, 6.428], [0.823, 1.594, 1.53], [0.693, 2.989, 8.819], [1.284, 1.074, 6.683], [1.413, 9.671, 3.971], [10.169, 7.245, 2.548]]}}, "structure_relaxed_by_dft": {"cubic_cell_side_angstrom": 10.441, "positions_angstrom": {"Al": [[8.894, 2.895, 2.612], [9.934, 0.165, 9.244], [6.47, 2.853, 9.356], [4.013, 9.655, 6.855], [8.178, 9.484, 6.849], [1.257, 8.942, 0.539], [0.28, 5.738, 6.845], [4.404, 6.586, 8.642], [2.581, 6.314, 1.828], [9.391, 0.481, 4.589], [4.266, 8.306, 3.816], [6.782, 10.069, 9.038], [1.005, 8.757, 7.538], [0.247, 4.425, 1.262], [4.052, 9.43, 9.578], [5.062, 4.997, 0.647], [5.918, 4.571, 6.623], [9.397, 10.114, 1.885], [7.776, 5.628, 1.998], [9.199, 6.891, 10.193], [8.088, 5.268, 4.92], [6.741, 0.777, 1.207], [9.521, 7.911, 5.125], [2.853, 4.384, 6.996]], "O": [[0.643, 0.716, 4.92], [8.484, 9.729, 8.672], [4.495, 0.906, 5.939], [8.616, 6.452, 8.566], [0.842, 9.385, 9.236], [10.439, 1.353, 8.099], [10.08, 4.428, 7.845], [6.768, 1.185, 9.854], [7.746, 4.614, 6.716], [7.733, 8.183, 5.649], [9.973, 8.209, 0.8], [6.37, 9.806, 7.347], [9.937, 8.964, 6.561], [1.649, 5.084, 5.944], [0.815, 9.882, 2.055], [4.073, 0.272, 8.426], [9.144, 1.139, 3.019], [0.719, 7.783, 4.264], [0.237, 3.115, 2.505], [6.263, 5.572, 5.028], [1.027, 5.712, 2.44], [2.213, 9.701, 6.668], [5.137, 0.54, 1.816], [5.714, 9.207, 10.085], [7.798, 3.955, 9.28], [4.289, 4.06, 6.072], [7.662, 9.768, 1.607], [3.388, 6.749, 3.412], [8.388, 6.531, 3.417], [7.333, 2.311, 1.768], [5.057, 6.511, 10.261], [5.937, 2.804, 7.611], [9.55, 6.147, 5.615], [3.445, 4.931, 1.312], [9.173, 9.234, 3.808], [9.796, 0.718, 0.432], [8.033, 3.743, 3.988], [8.904, 4.42, 1.544], [3.048, 9.802, 0.542], [2.213, 7.422, 0.545], [2.312, 2.757, 7.473], [5.603, 6.073, 7.515], [5.062, 3.444, 10.255], [7.764, 6.815, 0.739], [0.982, 7.034, 7.768], [8.176, 0.585, 5.854], [4.466, 3.41, 3.424], [0.047, 5.694, 10.401], [3.104, 5.368, 8.455], [3.831, 8.22, 8.304], [5.684, 8.041, 2.85], [1.291, 3.345, 0.131], [6.104, 5.097, 2.069], [3.309, 9.676, 3.216], [2.754, 1.57, 1.894], [4.545, 8.482, 5.536]], "Si": [[8.502, 4.874, 8.175], [3.591, 0.194, 1.886]], "Zn": [[4.082, 2.023, 7.769], [4.82, 5.321, 3.725], [7.387, 8.565, 3.417], [1.618, 6.051, 4.34], [6.061, 7.362, 6.12], [4.126, 2.356, 4.855], [3.153, 3.093, 0.79], [1.631, 6.185, 9.459], [6.263, 3.191, 2.997], [6.163, 7.872, 0.921], [6.421, 1.17, 6.397], [0.823, 1.585, 1.552], [0.682, 2.987, 8.811], [1.288, 1.09, 6.67], [1.424, 9.658, 3.984], [10.158, 7.247, 2.532]]}}, "run_times": ["melt and quench on the learned potential PET-MAD-S 1.6 (with VASP's single points, to correct its pressure), 6 runs (98 to 101 atoms): 2,015 to 3,957 s each on 16 vCPUs (AMD EPYC, Intel Xeon).", "r²SCAN+rVV10 relaxation in VASP, 6 runs (98 to 101 atoms): 427 to 2,318 s each on 16 vCPUs (AMD EPYC, Intel Xeon).", "r²SCAN response to a field in VASP, 4 runs (98 to 101 atoms): 960 to 1,525 s each on 16 vCPUs (AMD EPYC, Intel Xeon).", "r²SCAN+rVV10 force constants in VASP, 4 runs (98 to 101 atoms): 997 to 1,490 s each on 16 vCPUs (AMD EPYC, Intel Xeon).", "r²SCAN+rVV10 elastic constants in VASP, 6 runs (98 to 101 atoms): 1,353 to 2,378 s each on 16 vCPUs (AMD EPYC, Intel Xeon).", "HSE06 levels in VASP, 4 runs (98 to 101 atoms): 117 to 262 s each on 16 vCPUs (AMD EPYC, Intel Xeon).", "r²SCAN optical spectrum in VASP, 4 runs (98 to 101 atoms): 1,222 to 1,368 s each on 16 vCPUs (AMD EPYC)."]}